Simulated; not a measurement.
{"formula": "Rb2MoBr5Cl", "space_group": "Fmm2", "property": "magnetic ground state among collinear orders", "method": {"name": "r²SCAN+U+rVV10 (U = 2.7 eV on Mo)", "program": "dft", "known_error": "On oxides and halides with a U in our tests, it told rightly whether a magnet has a net moment or is an antiferromagnet in 158 of 184, missed measured ordered moments by 0.3 μB on average, and gave an order to 10 of 11 that really have none. Its competing phases and elements may have used any of our builds. Put on one zero, their energies agreed within 0.13 meV per atom in nine of ten, but about one magnetic run in fifty ended in another state."}, "notes": ["The moments are spins alone, and a site's is that within a sphere whose radius is about 0.4 of its atom's shortest bond. That holds only a third to three quarters of a 4d or 5d ion's spin.", "With a U, an order of the d orbitals can distort a crystal far more than it really does."], "caution": "Some of these results are doubtful; see the notes after them.", "structure": {"cell": {"a": 10.245, "b": 10.818, "c": 10.106}, "sites": [["Rb", "8b", 0.25, 0.25, 0], ["Mo", "4a", 0, 0, 0.2481], ["Br", "4a", 0, 0, 0.4989], ["Br", "8c", 0, 0.2396, 0.2492], ["Br", "8d", 0.2479, 0, 0.2517], ["Cl", "4a", 0, 0, 0.0131]], "relaxed_in": "r²SCAN+U+rVV10 (U = 2.7 eV on Mo)", "starting_structure": "a calculated one from the Alexandria database"}, "values": {"magnetic_order": "antiferromagnetic", "kind_of_order_is_decided_in_this_method": true, "net_moment_μB_per_formula_unit": 0.0, "site_moments_μB": {"Mo": [1.46, -1.46]}, "list_of_orders": [{"order": "the ground state's order (spins opposed in half of the Mo–Mo pairs at 7.29 Å, all at 7.44 Å and all at 7.48 Å)", "energy_meV_per_magnetic_atom": -1.2}, {"order": "spins opposed in half of the Mo–Mo pairs at 7.29 Å, all at 7.44 Å and none at 7.48 Å", "energy_meV_per_magnetic_atom": -0.2}, {"order": "parallel spins", "energy_meV_per_magnetic_atom": 0}, {"order": "spins opposed in half of the Mo–Mo pairs at 7.29 Å, none at 7.44 Å and all at 7.48 Å", "energy_meV_per_magnetic_atom": 0.5}, {"order": "spins opposed in all of the Mo–Mo pairs at 7.29 Å, none at 7.44 Å and none at 7.48 Å", "energy_meV_per_magnetic_atom": 3.2}]}, "ground_state": {"method": "r²SCAN+U+rVV10", "program": "dft", "energy_above_hull_meV_per_atom": 3}, "notes_on_the_results": {"notes": ["By their coarse meshes of k-points, the list's energies can be several meV off.", "The crystal's relaxation began in space group I4mm with 9 atoms in the primitive cell, and didn't keep that symmetry.", "Spins are parallel out to 7.20 Å, and opposed in all of the Mo–Mo pairs at 7.40 Å and in all at 7.45 Å. The spins form alternating (010) layers, 5.4 Å apart. In the usual tetragonal axes of the undistorted crystal, they are (110) layers. With its spins parallel, the net moment is 2.00 μB per formula unit, which counts the spin outside the spheres too.", "This is the lowest state found from six collinear starts. The list's distances and energies, per Mo, are from rougher runs with fewer k-points, on the structure to which parallel spins first relaxed. With the two compared states relaxed and with the full k-points, this state lies 4.8 meV per Mo below parallel spins. The list leaves out the state without moments, which lies at +1335.", "Parallel spins gain 14.0 meV per Mo by a distortion that changes the crystal's symmetry, to which an opposed order led, and the comparison allows for that.", "The electrons with a U may settle in several states, and this is the lowest that a search found in this cell. The orbitals with a U have less symmetry than the starting structure, and the atoms were free to follow. A run that starts from free atoms' orbitals, with high parallel spins, ends instead in a metal. That lies 21 meV per atom above the lowest state that a search of the orbitals finds, with both on a starting guess that a learned potential had relaxed and DFT hadn't.", "The gap in r²SCAN+U+rVV10 may be too narrow, but a U on Mo or W can also open a gap in a crystal that is really a metal."]}}